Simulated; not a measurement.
{"formula": "C20H20I2N8", "space_group": "P-1", "property": "spin–orbit splittings at the band edges", "method": {"name": "r²SCAN with spin–orbit coupling", "program": "dft", "known_error": "In our tests on 11 semiconductors with no atom heavier than tellurium, r²SCAN's split-off energies were typically 5% under the measured ones (in Carrier and Wei, arXiv:cond-mat/0403409), while its gaps are usually too narrow, and its spin splittings have had only one test against measurement (Sakano et al., arXiv:1205.3005)."}, "notes": ["The bands, and so the gap, were made self-consistent with spin–orbit coupling, with no atom moved.", "The crystal has an inversion, which with time reversal keeps every level twofold, so no band's spins are split.", "Coordinates of k are in the reciprocal axes of the conventional cell.", "The remaining notes are on the crystal's structure and ground state.", "In a crystal of molecules, the gap in r²SCAN+rVV10 was typically 35 to 45% narrower than by G₀W₀ in our tests."], "values": {"r²SCAN_gap_without_the_coupling_eV": 2.7, "r²SCAN_gap_with_the_coupling_eV": 2.7, "valence_top_at": "near k = (0.04, 0.06, −0.52)", "conduction_bottom_at": "zone-boundary point k = (0.5, −0.5, 0)", "valence_spin_splitting_meV": 0, "valence_spin_splitting_coefficient_α_eV_Å": 0, "conduction_spin_splitting_meV": 0, "conduction_spin_splitting_coefficient_α_eV_Å": 0}, "structure": {"cell": {"a": 5.624, "b": 6.144, "c": 16.104, "alpha": 97.1, "beta": 89.76, "gamma": 102.57}, "sites": [["C", "2i", 0.0245, 0.0823, 0.0821], ["C", "2i", 0.0513, 0.167, 0.1734], ["C", "2i", 0.1089, 0.5178, 0.652], ["C", "2i", 0.1226, 0.5955, 0.3801], ["C", "2i", 0.1184, 0.8359, 0.9728], ["C", "2i", 0.1646, 0.2937, 0.4442], ["C", "2i", 0.1898, 0.7346, 0.6293], ["C", "2i", 0.2489, 0.4223, 0.7038], ["C", "2i", 0.2503, 0.6551, 0.9433], ["C", "2i", 0.3694, 0.343, 0.7496], ["H", "2i", 0.0058, 0.9722, 0.7896], ["H", "2i", 0.0567, 0.7086, 0.8091], ["H", "2i", 0.1276, 0.5078, 0.91], ["H", "2i", 0.1974, 0.7667, 0.3676], ["H", "2i", 0.2416, 0.2436, 0.1908], ["H", "2i", 0.2189, 0.0641, 0.5185], ["H", "2i", 0.3689, 0.8336, 0.65], ["H", "2i", 0.3352, 0.6039, 0.9961], ["H", "2i", 0.3923, 0.7138, 0.8995], ["H", "2i", 0.4556, 0.3028, 0.5188], ["N", "2i", 0.0584, 0.8282, 0.5824], ["N", "2i", 0.1401, 0.9205, 0.0536], ["N", "2i", 0.2576, 0.5051, 0.4268], ["N", "2i", 0.3032, 0.1991, 0.4897], ["I", "2i", 0.4273, 0.7744, 0.1716]], "relaxed_in": "r²SCAN+rVV10", "starting_structure": "a measured one from the Crystallography Open Database"}, "ground_state": {"method": "r²SCAN+rVV10", "program": "dft", "energy_above_hull_meV_per_atom": 294, "magnetic_order": "none"}, "notes_on_the_results": {"notes": ["Without the coupling, neither edge is a threefold level that lies clear of the other bands, so no split-off energy is given."]}, "run_times": {"this_property": ["r²SCAN single point, 2 runs (50 atoms): 9 s (18 k-points) and 29 s (84 k-points) on 16 vCPUs (Intel Xeon).", "r²SCAN single point with band energies, 2 runs (50 atoms, 18 k-points): 17 s (bands at 37 k-points) and 33 s (bands at 79 k-points) on 16 vCPUs (Intel Xeon).", "r²SCAN+SOC single point with band energies (50 atoms, 18 k-points, with a search for the band edges over many further k-points): 45 s on 16 vCPUs (Intel Xeon).", "Together these used 35 vCPU-minutes."]}}